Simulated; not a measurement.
{"formula": "CoTaTe2", "space_group": "P3m1", "property": "Seebeck coefficient against doping and temperature", "of": {"carriers": "electrons"}, "method": {"name": "Boltzmann equation at a constant relaxation time, on HSE06's bands with spin–orbit coupling, as our own script fitted them to its levels and r²SCAN's", "program": "The DFT code and BoltzTraP2 26.3.1", "known_error": "In our tests on 16 doped crystals with gaps under 1 eV in r²SCAN, it missed 66 measured coefficients by 20 μV/K in the median, and nine in ten by under 70."}, "notes": ["BoltzTraP2 interpolated the bands from 492 k-points that symmetry leaves distinct, and misses further points near the edges by about 1 meV.", "Each mass is that of one parabolic band with as many electrons and the same conductivity or Seebeck coefficient. Those are of the electrons alone, and count the undoped crystal's own among them.", "The values without an axis are for grains of all orientations side by side.", "While one sign of carrier conducts, the coefficient depends on how the relaxation time changes with energy, and not on its length. The second set of values has scattering in proportion to the density of states, which in doped crystals missed measurements by more, nearly always falling short, and sometimes had the wrong sign.", "Doping only moves the Fermi level in the static crystal's bands, which is crude at 10²¹ per cm³. Phonon drag and polarons are left out, and whether the crystal can be so doped or so heated isn't calculated.", "The remaining notes are on the crystal's structure and ground state.", "Without spin–orbit coupling, a narrow gap in r²SCAN+rVV10 of a compound of Sb, Te, Hg or Tl can be too wide as well as too narrow.", "With spin–orbit coupling a gap in r²SCAN+rVV10 is usually too narrow, so it needn't be nearer the real one than the gap without."], "caution": "Some of these results are doubtful; see the notes after them.", "values": {"net_doping_per_cm3": [1e+18, 1e+19, 1e+20, 1e+21], "seebeck_coefficient_microvolt_per_K": {"300 K": [-644, -447, -262, -125], "600 K": [-637, -563, -369, -184], "900 K": [41, -336, -406, -215]}, "seebeck_coefficient_with_scattering_by_density_of_states_microvolt_per_K": {"300 K": [-538, -341, -157, -61], "600 K": [-213, -468, -283, -130], "900 K": [368, 140, -331, -179]}, "seebeck_coefficient_by_axis_microvolt_per_K": {"a": {"300 K": [-649, -453, -268, -130], "600 K": [-671, -570, -375, -190], "900 K": [-21, -381, -412, -220]}, "c": {"300 K": [-619, -422, -234, -90], "600 K": [-458, -521, -328, -146], "900 K": [252, -97, -360, -176]}}, "conductivity_over_relaxation_time_1e18_per_ohm_m_s": {"300 K": [0.03, 0.29, 2.8, 23], "600 K": [0.026, 0.23, 2.3, 21], "900 K": [0.25, 0.3, 2.0, 19]}, "conductivity_over_relaxation_time_by_axis_1e18_per_ohm_m_s": {"a": {"300 K": [0.036, 0.36, 3.5, 30], "600 K": [0.033, 0.3, 2.9, 28], "900 K": [0.29, 0.38, 2.7, 25]}, "c": {"300 K": [0.017, 0.17, 1.6, 10], "600 K": [0.013, 0.1, 0.98, 7.8], "900 K": [0.17, 0.14, 0.72, 6.1]}}, "undoped_seebeck_coefficient_microvolt_per_K": {"600 K": 98, "900 K": 93}, "undoped_seebeck_coefficient_with_scattering_by_density_of_states_microvolt_per_K": {"600 K": 524, "900 K": 379}, "undoped_seebeck_coefficient_by_axis_microvolt_per_K": {"a": {"600 K": -10, "900 K": 35}, "c": {"600 K": 377, "900 K": 282}}, "undoped_conductivity_over_relaxation_time_1e18_per_ohm_m_s": {"600 K": 0.014, "900 K": 0.26}, "undoped_conductivity_over_relaxation_time_by_axis_1e18_per_ohm_m_s": {"a": {"600 K": 0.015, "900 K": 0.3}, "c": {"600 K": 0.012, "900 K": 0.18}}, "undoped_carriers_of_each_sign_per_cm3": {"600 K": 2.4e+17, "900 K": 4.6e+18}, "fermi_level_above_the_conduction_band_bottom_eV": {"300 K": [-0.12, -0.06, 0.0, 0.09], "600 K": [-0.32, -0.2, -0.08, 0.06], "900 K": [-0.41, -0.35, -0.18, 0.02]}, "conductivity_mass_in_electron_masses": {"300 K": [0.95, 0.96, 1.0, 1.2], "600 K": [1.2, 1.2, 1.2, 1.3], "900 K": [1.4, 1.4, 1.4, 1.5]}, "seebeck_mass_in_electron_masses": {"300 K": [3.2, 3.2, 3.5, 4.7], "600 K": [4.0, 4.0, 4.1, 4.2], "900 K": [3.8, 3.8, 3.8, 3.7]}, "highest_power_factor_over_relaxation_time_1e10_W_per_m_K2_s": {"300 K": 36, "600 K": 72, "900 K": 88}, "doping_at_that_power_factor_per_cm3": {"300 K": 1e+21, "600 K": 1e+21, "900 K": 1e+21}, "seebeck_coefficient_at_that_power_factor_microvolt_per_K": {"300 K": -125, "600 K": -184, "900 K": -215}, "gap_of_these_bands_eV": 0.7}, "structure": {"cell": {"a": 3.975, "c": 6.916}, "sites": [["Co", "1a", 0, 0, 0], ["Ta", "1b", "1/3", "2/3", 0.1212], ["Te", "1a", 0, 0, 0.364], ["Te", "1c", "2/3", "1/3", 0.831]], "relaxed_in": "r²SCAN+rVV10", "starting_structure": "a calculated one from the Alexandria database"}, "ground_state": {"method": "r²SCAN+rVV10", "program": "dft", "energy_above_hull_meV_per_atom": 0, "magnetic_order": "none"}, "notes_on_the_results": {"notes": ["The bands are r²SCAN's, corrected by a fit to HSE06's own levels at 53 k-points. Near the edges the fit misses a point that is left out of it by about 6 meV, on average.", "The bands have a gap of 0.70 eV, against a gap of 0.41 eV in r²SCAN with spin–orbit coupling.", "Within 0.3 eV of their bottom, the conduction bands have minima at a point near k = (0, 0.23, 0.37) (6 valleys, in one spin–orbit branch). Here k is in the reciprocal axes of the conventional cell. Valleys with a barrier of under 15 meV between them count as one. Where the coupling parts the spins, a valley that is named for a point may lie beside it.", "The undoped crystal's own electrons and holes change the coefficient by 10 μV/K or more up to 10¹⁸ per cm³ at 600 K and up to 10¹⁹ at 900 K, and the second set's often at heavier doping and lower temperature too. Those values, of which some even have their sign reversed, hang on the gap, and on giving electrons and holes the same relaxation time.", "The undoped values hang on the gap, and the coefficient above all on the assumption that electrons and holes have the same relaxation time. At 300 K the gap is too wide for the sums to give them.", "The highest power factor is sought among the dopings of 10¹⁷ to 10²¹ per cm³ that give the coefficient the carriers' own sign, and leave the Fermi level within 0.5 eV of the gap. At 300, 600 and 900 K it is still rising at one of those limits."]}, "run_times": {"this_property": ["r²SCAN single point, 2 runs (4 atoms): 5 s (144 k-points) and 8 s (450 k-points) on 4 vCPUs (AMD EPYC).", "r²SCAN single point with band energies, 3 runs (4 atoms, 288 k-points): from 7 s (bands at 12 k-points) to 14 s (bands at 162 k-points) on 4 vCPUs (AMD EPYC), summing to 31 s.", "r²SCAN+SOC single point with band energies, 5 runs (4 atoms, 243 k-points): from 20 s (bands at 12 k-points) to 45 s (bands at 54 k-points) on 4 vCPUs (Intel Xeon), summing to 2.4 min.", "r²SCAN+SOC single point with band energies, 4 runs (4 atoms, 243 k-points): from 12 s (bands at 110 k-points) to 22 s (bands at 126 k-points) on 16 vCPUs (Intel Xeon), summing to 70 s.", "Gaussian-process model of a hybrid's correction to the bands, 3 runs: 1 s each on 4 vCPUs (AMD EPYC), summing to 3 s.", "HSE06+SOC single point with band energies, 2 runs (4 atoms, 75 k-points, light settings): 47 s (bands at 23 k-points) and 47 s (bands at 18 k-points) on 16 vCPUs (AMD EPYC).", "BoltzTraP2, band interpolation and Boltzmann transport (4 atoms, 12 bands, 492 irreducible k-points): 17 s on 4 vCPUs (AMD EPYC).", "BoltzTraP2, band interpolation and search for valleys (4 atoms, 12 bands, 492 irreducible k-points): 15 s on 4 vCPUs (AMD EPYC).", "Together these used 59 vCPU-minutes."]}}